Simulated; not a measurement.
{"formula": "CsBa2SnS4", "space_group": "Cmcm", "property": "Bader charges", "method": {"name": "r²SCAN+rVV10, with Bader's analysis of the density", "program": "our DFT code", "known_error": "In our tests on over 100 crystals, our DFT code's and VASP's mean charges of an element differed by 0.01 e in the median, and by about 0.3 e at most, in perchlorates, where our DFT code's match a calculation with all the electrons."}, "notes": ["Sites are numbered by element in the order of the structure's list, and are given only where an element's atoms differ by 0.05 e or more.", "A Bader charge is not an oxidation state: in a salt it's usually smaller, and in an alloy it also counts how the atoms share the space.", "Our own script averages the atoms' charges, and gives any maximum of the density on a bond between two like atoms of a non-metal or metalloid to those atoms.", "Electrons between the atoms, as in an electride, count as an atom's unless the density has a maximum there.", "The values leave out spin–orbit coupling."], "values": {"mean_charges_e": {"Cs": 0.81, "Ba": 1.48, "Sn": 1.19, "S": -1.24}, "charges_of_unlike_sites_e": {"S1": -1.45, "S2": -1.06, "S3": -1.23}, "mean_basin_volumes_Å3": {"Cs": 41.0, "Ba": 28.2, "Sn": 21.9, "S": 37.8}}, "structure": {"cell": {"a": 4.692, "b": 15.336, "c": 15.051}, "sites": [["Cs", "4c", 0, 0.1091, 0.25], ["Ba", "8f", 0, 0.3723, 0.042], ["Sn", "4c", 0, 0.8479, 0.25], ["S", "4a", 0, 0, 0], ["S", "4c", 0, 0.4159, 0.25], ["S", "8f", 0, 0.2524, 0.6232]], "relaxed_in": "r²SCAN+rVV10", "starting_structure": "a calculated one from the Alexandria database"}, "ground_state": {"method": "r²SCAN+rVV10", "program": "our DFT code", "energy_above_hull_meV_per_atom": 69, "magnetic_order": "none"}, "run_times": {"this_property": ["Our DFT code, r²SCAN+rVV10 single point with Bader charges (16 atoms, 192 k-points): 32 s on 16 vCPUs (Intel Xeon)."]}}